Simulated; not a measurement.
{"formula": "PdCu2Au6", "space_group": "C2/m", "property": "optical response and colour of a metal", "method": {"name": "r²SCAN", "program": "dft", "known_error": "In our tests on 21 metals, its reflectance near 633 nm missed the measured one by 4 percentage points in the median, but by 19 to 28 in copper, TiN and AuAl₂, and in an earlier test by 38 in VN."}, "notes": ["The spectrum is that of independent particles, without local fields or spin–orbit coupling. The free electrons' damping isn't calculated, but taken as 0.1 eV. The transitions between bands are smeared by 0.1 eV, and their lifetimes, which would smooth peaks and dips, are left out.", "A reflectance is a flat surface's at normal incidence, and the colour is that of its mirror reflection in daylight. They and ε are means over polarisations. The film is free-standing and has that mean ε, and the sunlight is AM1.5G. The sphere is far smaller than the wavelength, and a value for a range is a mean over photon energy.", "r²SCAN puts the filled d bands of Cu and Au too high, so any transitions from them begin too low, in a true metal by some tenths of an eV.", "The lowest plasmon is taken as the first energy at which ε₁ rises through zero with an ε₂ under 2, or under 5 if that zero is sharp."], "values": {"unscreened_plasma_energy_of_free_electrons_eV": 7.16, "least_unscreened_plasma_energy_over_polarisations_eV": 6.67, "polarisation_of_plasmon_and_onset": "in the direction in which the crystal conducts best", "lowest_plasmon_eV": null, "interband_onset_eV": null, "reflectance_percent": {"450 nm": 51, "550 nm": 58, "633 nm": 64, "650 nm": 65}, "permittivity_at_633_nm": {"ε1": -8.6, "ε2": 12}, "interband_ε2": {"0.5 eV": 56, "0.75 eV": 24, "1 eV": 11, "1.25 eV": 8.5, "1.5 eV": 9.5, "2 eV": 11, "3 eV": 8.6, "5 eV": 5.0}, "plasmonic_quality_−ε1/ε2_at_633_nm": 0.75, "colour_CIELAB": {"L*": 81, "a*": 2, "b*": 7, "C*": 7}, "sunlight_absorbed_by_an_opaque_piece_percent": 28, "daylight_through_a_10_nm_film_percent": 36, "width_of_hyperbolic_range_eV": 0.0, "absorption_of_a_small_sphere_in_water_um2_per_um3": {"400 to 700 nm": 25, "700 to 1350 nm": 4.1}, "mean_interband_ε2_from_800_to_2500_nm": 18}, "structure": {"cell": {"a": 9.054, "b": 4.028, "c": 8.455, "beta": 111.68}, "sites": [["Pd", "2a", 0, 0, 0], ["Cu", "4i", 0.3419, 0, 0.4436], ["Au", "4i", 0.0209, 0, 0.3474], ["Au", "4i", 0.3183, 0, 0.7602], ["Au", "4i", 0.3386, 0, 0.1163]], "relaxed_in": "r²SCAN", "starting_structure": "a calculated one from the Alexandria database"}, "ground_state": {"method": "r²SCAN", "program": "dft", "energy_above_hull_meV_per_atom": 7, "magnetic_order": "none"}, "notes_on_the_results": {"notes": ["The free electrons' plasma energy is 7.16 eV (7.6 at 4° from a, 7.2 along b and 6.7 nearly perpendicular to the ab plane). The plasmon is given for light polarised in the direction in which the crystal conducts best. That polarisation's ε₁ first rises through zero at 5.65 eV, but with an ε₂ of 4.6 that is too damped to count as a plasmon. With such a loss a zero counts only if its width is under a fifth of its energy, and this one's width is more than that energy. That polarisation has no plasmon up to 24 eV.", "Up to 8 eV, the mean ε₂ of the transitions between bands has a local peak of 11 at 1.9 eV. For light polarised in the direction in which the crystal conducts best, the ε₂ of the transitions between bands is already over 1 at 0.3 eV, the lowest energy that is looked at, so no onset is given.", "At 633 nm, depending on the polarisation, the reflectance runs from 62 to 65%, a contrast of 3 points.", "The absorption of a small sphere of it in water has no strong, clear peak between 0.5 and 5 eV, but rises to 80 μm² per μm³ by 5 eV. The sphere's plasmon needs ε₁ near −3.5 and a small ε₂.", "From 5.53 eV to 5.65 eV, ε₁ is negative for one polarisation and positive for another. But to count as hyperbolic it has to be larger in size than ε₂ in both, and no such range is 0.05 eV wide. Within that stretch it comes nearest at 5.60 eV, where ε is −0.06 + 4.6i at 27° from c and 0.07 + 4.6i along b."]}, "run_times": {"this_property": ["r²SCAN single point with independent-particle optics (9 atoms, 480 k-points, 240-point k-mesh for the optics, 137 bands, k·p interpolation between the k-points): 79 s on 16 vCPUs (Intel Xeon)."]}}